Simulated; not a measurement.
{"formula": "Zr3Mn2Cu", "space_group": "P4/mmm", "property": "magnetic moments under pressure", "method": {"name": "r²SCAN, from cells of slightly less and more volume with the shape and atoms relaxed, at 0 K", "program": "dft", "known_error": "In our tests of r²SCAN on three strongly magnetic metals, the net moment's fall with pressure was within 12% of the measured one in two of them, but three times too small in YFe₂, and in 29 crystals whose d ln m/d ln V was 1 or more, another meta-GGA found no magnetic order in half, and typically differed by a factor of two in the rest."}, "notes": ["r²SCAN can give V, Cr or Mn moments that are too large, or that the real metal lacks, and may then make it far too soft. In one test, on ten metals in which a third or more of the atoms were of those elements and had at least 1 μB, three bulk moduli were 24 to 43% below the measured ones, and the rest within 18%.", "The remaining notes are on the crystal's structure and ground state.", "r²SCAN can give a metal moments that are too large, or that the real one lacks, and can choose the wrong order.", "r²SCAN's large moments on Mn made several metals' volumes over 5% too large in our tests."], "values": {"log_moment_slope_with_log_volume": 0.91, "hydrostatic_bulk_modulus_GPa": 92.4}, "structure": {"cell": {"a": 3.176, "c": 11.011}, "sites": [["Zr", "1a", 0, 0, 0], ["Zr", "2g", 0, 0, 0.3434], ["Mn", "2h", 0.5, 0.5, 0.1751], ["Cu", "1d", 0.5, 0.5, 0.5]], "relaxed_in": "r²SCAN", "starting_structure": "a guess, made by putting other elements into a known structure and scaling its cell"}, "ground_state": {"method": "r²SCAN", "program": "dft", "energy_above_hull_meV_per_atom": 90, "magnetic_order": "ferrimagnetic"}, "notes_on_the_results": {"notes": ["With 2% less and more volume (steps of 0.02 in ln V), and the shape and atoms relaxed, in the same magnetic order, the pressure changes by +1.90 and −1.79 GPa, which is a bulk modulus of 92.4 GPa. Each 1% of volume changes a by 0.26% and c by 0.48%.", "The integral of the spin density's size, which is 1.72 μB per atom, changes by −1.88% when squeezed and by +1.74% when stretched, so d ln m/d ln V is 0.91. The net moment changes by −0.058 and +0.054 μB per formula unit."]}, "run_times": {"this_property": ["r²SCAN relaxation in a fixed cell, 7 runs (6 atoms, 726 k-points, spin-polarised): from 9 s (2 steps) to 21 s (3 steps) on 16 vCPUs, summing to 1.8 min."]}}